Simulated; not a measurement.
{"material": "amorphous SiO₂/largely crystalline HfO₂ with an oxide layer of 50% Sm and 50% Te", "family": "dipole layers between amorphous silica and largely crystalline hafnia", "design": {"dopant": "Sm", "codopant": "Te", "share": 50}, "added_cations_1e14_per_cm2": {"Sm": 3.63, "Te": 3.63}, "method": "Learned potentials made this structure. NEP89 quenched the two films, and PET-MAD relaxed them, and then, with every mass set to 25 u, melted the middle of the stack at 5000 K, held it at 3200 K for 4.5 ps, cooled it to 1400 K in 9 ps and then to 100 K, and relaxed it. r²SCAN in our DFT code at 500 eV (PAW, Γ point, dipole correction) then relaxed it for up to 12 steps, towards 0.12 eV/Å. Atoms tagged 0 stayed where the potentials put them, and those tagged 2 moved as one body. The undoped stacks' and crystalline oxides' values were calculated beforehand in our DFT code, with the same PAW files. A threshold shift is the vacuum step of a blank, which is the same stack with a layer of HfO₂, less this stack's. The learned potential is poor for open 4f shells, so it melted Y in place of Sm, and only the DFT relaxation tells the two apart. There Sm is trivalent, with its 4f electrons held in the core, so their levels are left out of the gap.", "check_against_measurements": "This method missed its check: for six elements, differences between mean shifts were 0.32 V off, where 0.25 was allowed and predicting no change gives 0.44. That supports a large change's direction, and not its size. The other quantities are unchecked. No measured shift was compared for Sm. No measured shift was compared for Te.", "limits": "There is no silicon channel, gate metal or fixed charge, and the layer was put at the interface by hand. The potentials have no explicit long-range electrostatics. PET-MAD's energies favour large dipoles more than r²SCAN's do, so it probably exaggerates differences between layers. The slab's free faces can set its gap. The melt's height is fixed by an assumed volume for each oxide, which the added thickness mostly repeats.", "note": "This is one small glass. Its step scatters from glass to glass by 0.6 to 1.2 V, depending on the layer, so only the mean of many is a prediction. A state's shares are as our DFT code divides it among the atoms, and another division would give other shares.", "caution": "Some of these results are doubtful; see the notes after them.", "zero_of_the_shifts": "The blank only adds HfO₂ to HfO₂, which should shift nothing, yet its vacuum step lies 0.26 ± 0.05 V from that of the stack with no layer, for an unknown cause. So the zero of these shifts is unsure by about that much, and those from the blank were mostly more negative than the measured ones.", "threshold_shift_of_all_cells_V": {"mean": -0.492, "standard_error": 0.078, "cells": 128, "mean_from_the_stack_with_no_layer": -0.228}, "r2SCAN": {"vacuum_step_hafnia_less_silica_eV": -1.962, "slab_gap_eV": 2.95, "highest_filled_state_shares": {"O": 0.95, "Si": 0.04, "Hf": 0.0, "Te": 0.0, "Sm": 0.01}, "lowest_empty_state_shares": {"O": 0.41, "Si": 0.0, "Hf": 0.09, "Te": 0.5, "Sm": 0.01}, "threshold_shift_V": 0.994, "largest_force_left_eV_per_angstrom": 0.061, "dopants": {"Sm": {"effective_coordination_number": 4.9, "oxygen_bond_angstrom": 2.294, "share_of_its_oxygens_on_Si": 0.45, "share_of_its_oxygens_on_Hf": 0.4}, "Te": {"effective_coordination_number": 3.06, "oxygen_bond_angstrom": 1.904, "share_of_its_oxygens_on_Si": 0.08, "share_of_its_oxygens_on_Hf": 0.67}}, "Si_O_Si_bridges": 43, "oxygens_on_one_Si": 10, "O_O_bonds": 0}, "structure_from_the_learned_potentials": {"cell_angstrom": [10.5, 10.5, 30.0], "elements": "O O O Si O O Si O O Si Si Si O O Si Si O Si O Si O Si Si Si O O Si O Si O O O Si Si O O Si O O Si O O Si O O O O O O O O O O Si O Si Si O O Si O O O O O O O O Si O O O O Hf Hf O O O O O O O O Hf Hf O O Hf O O O Hf O O O O Hf Hf O O O O Hf O Hf O O O Hf O Hf Hf O O O O O Hf Hf Hf O O O Hf Hf O O Hf O Hf O O O Hf O Hf O O O O Hf O Hf O O O Te O O O O O Te O Sm O Te Te O O O Sm O O Sm Sm", "tags": "0110111100111100010000100000110111010111101111010000110011100111100010102121122122212112121111111122221112222122121112211221221112222211211222111111111111111111111111", "positions_angstrom": [[9.99, 1.163, 5.475], [6.692, 0.902, 11.071], [3.733, 7.033, 10.843], [6.334, 0.602, 7.265], [10.455, 8.447, 9.411], [8.658, 6.675, 11.629], [8.564, 4.996, 11.958], [4.236, 5.122, 12.616], [8.33, 4.993, 7.968], [7.31, 4.896, 9.232], [10.448, 1.64, 9.381], [3.94, 8.301, 9.791], [8.046, 9.07, 10.38], [0.341, 2.766, 10.472], [10.016, 8.405, 7.856], [2.273, 7.023, 7.085], [2.165, 5.665, 6.187], [7.507, 7.605, 10.826], [5.89, 4.426, 8.551], [10.462, 2.546, 6.264], [2.137, 4.033, 8.257], [7.879, 7.685, 6.042], [8.462, 10.081, 16.148], [8.198, 4.75, 6.351], [9.816, 9.944, 7.355], [5.176, 10.099, 6.713], [4.969, 8.501, 6.935], [7.59, 0.715, 6.247], [5.896, 1.399, 12.418], [7.021, 6.501, 9.737], [8.616, 7.689, 7.48], [4.342, 7.94, 13.194], [0.506, 3.241, 12.022], [3.635, 3.765, 11.84], [2.608, 6.528, 8.61], [7.9, 4.27, 10.621], [9.007, 10.452, 6.03], [10.085, 10.204, 16.316], [3.52, 4.279, 10.304], [7.689, 0.152, 10.052], [1.175, 9.015, 11.548], [3.49, 7.952, 6.491], [5.19, 9.008, 12.285], [1.199, 5.599, 10.403], [9.0, 1.057, 9.84], [4.661, 2.489, 12.084], [8.546, 9.016, 5.278], [10.158, 4.696, 12.108], [6.987, 0.029, 8.63], [0.841, 7.789, 7.134], [8.214, 6.169, 5.508], [1.482, 3.083, 5.904], [5.309, 10.447, 13.026], [3.595, 6.653, 12.457], [6.249, 7.796, 6.197], [5.566, 3.624, 7.153], [2.365, 5.114, 9.461], [6.503, 8.044, 12.023], [1.0, 0.435, 9.543], [2.477, 4.132, 6.672], [10.492, 2.224, 7.847], [7.919, 4.748, 13.392], [4.624, 9.373, 10.819], [2.585, 9.005, 9.274], [4.794, 5.716, 17.111], [5.664, 2.043, 7.465], [4.088, 3.887, 6.524], [4.992, 8.235, 8.524], [1.192, 9.408, 10.017], [6.736, 4.058, 6.104], [2.111, 3.399, 12.348], [9.41, 3.754, 5.921], [3.62, 0.404, 22.708], [0.487, 0.165, 20.66], [2.207, 5.661, 23.193], [0.934, 2.992, 18.566], [2.351, 7.24, 19.129], [8.828, 2.162, 24.672], [8.83, 9.158, 24.674], [1.439, 5.792, 21.19], [1.092, 0.411, 22.907], [6.343, 3.912, 22.908], [0.77, 9.162, 24.719], [6.329, 3.966, 20.486], [10.124, 0.41, 24.3], [7.994, 9.231, 14.83], [4.522, 1.074, 17.289], [2.208, 9.161, 23.193], [6.742, 0.438, 19.069], [8.829, 5.662, 24.675], [10.044, 5.359, 19.649], [0.81, 4.009, 20.544], [1.987, 1.452, 16.513], [3.351, 3.539, 17.74], [7.278, 5.63, 21.15], [9.521, 0.674, 19.247], [3.091, 9.192, 19.233], [0.096, 1.192, 17.526], [8.871, 7.405, 22.715], [3.578, 9.159, 24.666], [8.872, 0.406, 22.717], [0.77, 2.162, 24.721], [0.534, 7.138, 19.992], [5.04, 5.615, 19.987], [6.114, 7.293, 20.643], [6.344, 0.413, 22.907], [3.619, 3.908, 22.71], [1.091, 3.911, 22.905], [4.872, 7.411, 24.294], [7.311, 3.923, 18.769], [7.46, 9.162, 23.2], [2.206, 2.162, 23.192], [9.919, 8.852, 20.277], [6.018, 2.161, 24.721], [7.037, 2.157, 21.166], [7.895, 1.121, 16.229], [1.571, 0.362, 18.921], [4.871, 0.41, 24.293], [10.124, 3.91, 24.299], [1.575, 3.71, 16.527], [10.244, 2.671, 16.252], [1.093, 7.41, 22.907], [6.345, 7.412, 22.909], [2.977, 2.184, 19.197], [4.872, 3.911, 24.294], [6.018, 5.66, 24.722], [5.003, 2.576, 19.701], [8.156, 9.467, 19.312], [1.993, 5.625, 17.226], [7.458, 2.162, 23.199], [3.577, 2.159, 24.663], [3.578, 5.662, 24.664], [0.771, 5.66, 24.719], [10.124, 7.41, 24.299], [4.803, 8.416, 19.669], [3.505, 5.431, 18.635], [3.621, 7.407, 22.708], [3.176, 3.995, 15.226], [3.872, 0.427, 19.991], [8.869, 3.909, 22.717], [7.459, 5.662, 23.201], [6.018, 9.163, 24.721], [5.738, 0.638, 20.715], [1.868, 9.182, 20.951], [6.923, 1.977, 13.467], [1.471, 2.027, 21.006], [8.028, 7.288, 14.498], [7.555, 7.451, 19.288], [9.92, 7.264, 14.403], [7.958, 9.216, 17.402], [0.028, 5.113, 15.931], [6.935, 9.294, 21.073], [0.745, 6.839, 16.201], [2.729, 4.062, 20.044], [8.576, 2.806, 14.472], [10.209, 2.403, 13.133], [4.879, 4.862, 15.396], [3.409, 0.271, 16.045], [7.818, 6.479, 16.163], [2.158, 6.579, 13.13], [3.005, 9.302, 17.135], [0.521, 6.977, 11.872], [6.087, 3.511, 15.914], [10.294, 7.219, 17.844], [6.426, 2.15, 17.611], [8.404, 5.8, 18.139]]}, "structure_after_r2SCAN": {"cell_angstrom": [10.5, 10.5, 30.0], "elements": "O O O Si O O Si O O Si Si Si O O Si Si O Si O Si O Si Si Si O O Si O Si O O O Si Si O O Si O O Si O O Si O O O O O O O O O O Si O Si Si O O Si O O O O O O O O Si O O O O Hf Hf O O O O O O O O Hf Hf O O Hf O O O Hf O O O O Hf Hf O O O O Hf O Hf O O O Hf O Hf Hf O O O O O Hf Hf Hf O O O Hf Hf O O Hf O Hf O O O Hf O Hf O O O O Hf O Hf O O O Te O O O O O Te O Sm O Te Te O O O Sm O O Sm Sm", "tags": "0110111100111100010000100000110111010111101111010000110011100111100010102121122122212112121111111122221112222122121112211221221112222211211222111111111111111111111111", "positions_angstrom": [[9.99, 1.163, 5.475], [6.724, 0.838, 11.059], [3.727, 7.039, 10.844], [6.334, 0.602, 7.265], [10.49, 8.46, 9.411], [8.672, 6.64, 11.576], [8.588, 4.966, 11.902], [4.308, 5.105, 12.554], [8.33, 4.993, 7.968], [7.31, 4.896, 9.232], [10.471, 1.634, 9.363], [3.951, 8.308, 9.79], [8.099, 9.041, 10.33], [0.373, 2.77, 10.434], [10.016, 8.405, 7.856], [2.273, 7.023, 7.085], [2.165, 5.665, 6.187], [7.532, 7.593, 10.783], [5.89, 4.426, 8.551], [10.462, 2.546, 6.264], [2.137, 4.033, 8.257], [7.879, 7.685, 6.042], [8.586, 9.899, 16.015], [8.198, 4.75, 6.351], [9.816, 9.944, 7.355], [5.176, 10.099, 6.713], [4.969, 8.501, 6.935], [7.59, 0.715, 6.247], [5.928, 1.373, 12.382], [7.008, 6.486, 9.724], [8.616, 7.689, 7.48], [4.42, 7.906, 13.193], [0.573, 3.215, 11.979], [3.697, 3.752, 11.778], [2.608, 6.528, 8.61], [7.92, 4.234, 10.587], [9.007, 10.452, 6.03], [10.208, 10.014, 16.172], [3.578, 4.284, 10.254], [7.729, 0.124, 10.028], [1.248, 9.097, 11.541], [3.49, 7.952, 6.491], [5.229, 9.0, 12.277], [1.236, 5.54, 10.434], [9.036, 1.037, 9.84], [4.718, 2.474, 12.016], [8.546, 9.016, 5.278], [10.161, 4.627, 12.118], [6.987, 0.029, 8.63], [0.841, 7.789, 7.134], [8.214, 6.169, 5.508], [1.482, 3.083, 5.904], [5.334, 10.436, 13.028], [3.654, 6.634, 12.451], [6.249, 7.796, 6.197], [5.566, 3.624, 7.153], [2.389, 5.107, 9.451], [6.545, 8.056, 11.98], [1.043, 0.451, 9.504], [2.477, 4.132, 6.672], [10.492, 2.224, 7.847], [7.897, 4.754, 13.32], [4.627, 9.369, 10.831], [2.611, 9.012, 9.253], [4.892, 5.552, 17.034], [5.664, 2.043, 7.465], [4.088, 3.887, 6.524], [4.992, 8.235, 8.524], [1.23, 9.436, 9.996], [6.736, 4.058, 6.104], [2.177, 3.393, 12.29], [9.41, 3.754, 5.921], [3.799, 0.175, 22.556], [0.6, -0.072, 20.52], [2.387, 5.432, 23.041], [1.071, 2.758, 18.446], [2.457, 7.016, 19.006], [9.008, 1.933, 24.521], [9.01, 8.929, 24.522], [1.538, 5.564, 21.063], [1.272, 0.182, 22.756], [6.523, 3.684, 22.756], [0.95, 8.933, 24.568], [6.409, 3.736, 20.387], [10.304, 0.182, 24.148], [8.06, 9.099, 14.694], [4.438, 0.806, 17.239], [2.388, 8.932, 23.041], [6.805, 0.175, 18.947], [9.009, 5.434, 24.523], [10.191, 5.127, 19.486], [0.927, 3.778, 20.407], [2.007, 1.249, 16.324], [3.469, 3.325, 17.624], [7.402, 5.402, 20.999], [9.61, 0.46, 19.153], [3.201, 8.97, 19.077], [0.157, 0.997, 17.416], [9.051, 7.176, 22.564], [3.758, 8.93, 24.514], [9.052, 0.177, 22.565], [0.949, 1.933, 24.569], [0.648, 6.91, 19.854], [5.131, 5.381, 19.889], [6.21, 7.066, 20.513], [6.524, 0.184, 22.756], [3.798, 3.679, 22.558], [1.27, 3.682, 22.753], [5.051, 7.182, 24.143], [7.356, 3.666, 18.669], [7.639, 8.933, 23.049], [2.386, 1.933, 23.041], [10.027, 8.622, 20.128], [6.197, 1.932, 24.569], [7.17, 1.926, 21.027], [8.029, 0.938, 16.142], [1.66, 0.144, 18.779], [5.051, 0.181, 24.141], [10.304, 3.681, 24.147], [1.681, 3.514, 16.403], [10.311, 2.535, 16.225], [1.273, 7.181, 22.755], [6.524, 7.184, 22.758], [3.073, 1.942, 19.07], [5.051, 3.682, 24.142], [6.198, 5.432, 24.57], [5.084, 2.321, 19.638], [8.253, 9.246, 19.174], [2.081, 5.418, 17.101], [7.638, 1.933, 23.048], [3.756, 1.93, 24.512], [3.758, 5.433, 24.513], [0.951, 5.431, 24.568], [10.303, 7.181, 24.147], [4.898, 8.166, 19.52], [3.59, 5.227, 18.536], [3.8, 7.178, 22.556], [3.302, 3.832, 15.114], [3.97, 0.174, 19.87], [9.048, 3.68, 22.565], [7.638, 5.433, 23.05], [6.198, 8.934, 24.569], [5.834, 0.416, 20.598], [1.984, 8.946, 20.804], [6.966, 1.953, 13.412], [1.6, 1.791, 20.873], [8.064, 7.16, 14.36], [7.618, 7.249, 19.142], [9.956, 7.13, 14.311], [8.096, 9.012, 17.262], [0.128, 4.937, 15.773], [7.05, 9.058, 20.949], [0.862, 6.65, 16.07], [2.836, 3.844, 19.92], [8.686, 2.789, 14.426], [10.358, 2.302, 13.085], [4.959, 4.762, 15.298], [3.399, 0.029, 15.911], [7.852, 6.323, 15.994], [2.245, 6.551, 13.184], [2.998, 9.052, 16.978], [0.556, 7.026, 11.895], [6.171, 3.42, 15.77], [10.421, 7.028, 17.7], [6.421, 1.931, 17.454], [8.471, 5.549, 17.972]]}, "notes_on_the_results": {"known_limit": "Where our DFT code holds a lanthanide's 4f shell in the core, it uses pslibrary's PAW files with an added f projector. That projector was set by agreement with VASP, so a repeat in VASP isn't wholly independent. "}, "run_times": ["melt and quench of 2 cells with the learned potential PET-MAD, 64 runs (166 atoms): 2,149 to 7,914 s each on 4 vCPUs (AMD EPYC, Intel Xeon).", "r²SCAN relaxation in our DFT code, 128 runs (166 atoms): 129 to 959 s each on 16 vCPUs (AMD EPYC, Intel Xeon).", "HSE06 single point in our DFT code, 4 runs (166 atoms): 522 to 1,186 s each on 16 vCPUs (AMD EPYC, Intel Xeon)."]}